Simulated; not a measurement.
{"formula": "BaAuP", "space_group": "P2_13", "property": "Bader charges", "method": {"name": "r²SCAN+rVV10, with Bader's analysis of the density", "program": "our DFT code", "known_error": "In our tests on over 100 crystals, our DFT code's and VASP's mean charges of an element differed by 0.01 e in the median, and by about 0.3 e at most, in perchlorates, where our DFT code's match a calculation with all the electrons."}, "notes": ["A Bader charge is not an oxidation state: in a salt it's usually smaller, and in an alloy it also counts how the atoms share the space.", "Our own script averages the atoms' charges, and gives any maximum of the density on a bond between two like atoms of a non-metal or metalloid to those atoms.", "The values leave out spin–orbit coupling.", "The remaining notes are on the crystal's structure and ground state.", "With spin–orbit coupling a gap in r²SCAN+rVV10 is usually too narrow, so it needn't be nearer the real one than the gap without."], "caution": "The crystal's structure or ground state is in some doubt; see the notes after the results.", "structure": {"cell": {"a": 6.736}, "sites": [["Ba", "4a", 0.0928, 0.0928, 0.0928], ["Au", "4a", 0.3966, 0.3966, 0.3966], ["P", "4a", 0.8138, 0.8138, 0.8138]], "relaxed_in": "r²SCAN+rVV10", "starting_structure": "a calculated one from the Alexandria database"}, "values": {"mean_charges_e": {"Ba": 1.3, "Au": -0.55, "P": -0.76}, "mean_basin_volumes_Å3": {"Ba": 26.8, "Au": 27.1, "P": 22.6}}, "ground_state": {"method": "r²SCAN+rVV10", "program": "our DFT code", "energy_above_hull_meV_per_atom": 59, "magnetic_order": "none"}, "notes_on_the_results": {"notes": ["The remaining notes are on the crystal's structure and ground state.", "The crystal lies 59 meV per atom above another structure of this formula, one from the Materials Project in space group P6_3/mmc.", "At its size, the gap in r²SCAN+rVV10 is typically 20 to 40% too narrow, by our tests, and can be under half the real one."]}, "run_times": {"this_property": ["Our DFT code, r²SCAN+rVV10 single point with Bader charges (12 atoms, 128 k-points): 36 s on 4 vCPUs (Intel Xeon)."]}}